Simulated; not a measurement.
{"formula": "ZrPt3", "space_group": "Pm-3m", "property": "Seebeck coefficient against doping and temperature", "of": {"carriers": "holes"}, "method": {"name": "Boltzmann equation at a constant relaxation time, on HSE06's bands with spin–orbit coupling, as our own script fitted them to its levels and r²SCAN's", "program": "The DFT code and BoltzTraP2 26.3.1", "known_error": "In our tests on five undoped semimetals at 300 K, it had the wrong sign in two, and missed the measured coefficients by 8 to 79 μV/K, while it gave another, Fe₂VAl, a false gap of about 1 eV. In later tests with the DFT code on ScAs and WSi₂, whose bands overlap by over 1 eV, it had the right signs, and missed their small coefficients by up to 7 μV/K. Our only test on a doped crystal whose bands overlap by over 0.1 eV in r²SCAN was Cu₃SbSe₄, which is really a semiconductor, and there it missed measured coefficients by up to 370 μV/K."}, "notes": ["Each mass is that of one parabolic band with as many holes and the same conductivity or Seebeck coefficient. Those are of the holes alone, and count the undoped crystal's own among them. The Seebeck mass is null where no such band was found.", "While one sign of carrier conducts, the coefficient depends on how the relaxation time changes with energy, and not on its length. The second set of values has scattering in proportion to the density of states, which in doped crystals missed measurements by more, nearly always falling short, and sometimes had the wrong sign. Among undoped semimetals it had the measured sign in CoSi, NbP, NbAs, TaAs and ScAs, but on r²SCAN's bands not in Fe₂VAl.", "Doping only moves the Fermi level in the static crystal's bands, which is crude at 10²¹ per cm³. Phonon drag and polarons are left out, and whether the crystal can be so doped or so heated isn't calculated.", "The remaining notes are on the crystal's structure and ground state.", "A real form can lie above another if it is made at high pressure or temperature. DFT can also misrank two forms, as r²SCAN puts rutile above anatase, and hcp Co above bcc."], "caution": "Some of these results are doubtful; see the notes after them.", "values": {"net_doping_per_cm3": [1e+18, 1e+19, 1e+20, 1e+21], "seebeck_coefficient_microvolt_per_K": {"300 K": [-7, -6, 5, 3], "600 K": [-6, -6, -4, 6], "900 K": [-11, -10, -8, 9]}, "seebeck_coefficient_with_scattering_by_density_of_states_microvolt_per_K": {"300 K": [21, 21, 22, -31], "600 K": [45, 44, 39, -32], "900 K": [56, 56, 51, -28]}, "conductivity_over_relaxation_time_1e18_per_ohm_m_s": {"300 K": [100, 100, 100, 110], "600 K": [110, 110, 110, 110], "900 K": [110, 110, 110, 110]}, "undoped_seebeck_coefficient_microvolt_per_K": {"300 K": -7, "600 K": -6, "900 K": -11}, "undoped_seebeck_coefficient_with_scattering_by_density_of_states_microvolt_per_K": {"300 K": 21, "600 K": 45, "900 K": 56}, "undoped_conductivity_over_relaxation_time_1e18_per_ohm_m_s": {"300 K": 100, "600 K": 110, "900 K": 110}, "undoped_carriers_of_each_sign_per_cm3": {"300 K": 5.2e+20, "600 K": 5.3e+20, "900 K": 5.6e+20}, "fermi_level_below_the_valence_band_top_eV": {"300 K": [1.02, 1.02, 1.05, 1.54], "600 K": [1.04, 1.04, 1.07, 1.52], "900 K": [1.07, 1.07, 1.09, 1.51]}, "conductivity_mass_in_electron_masses": {"300 K": [0.21, 0.22, 0.22, 0.27], "600 K": [0.21, 0.21, 0.21, 0.28], "900 K": [0.21, 0.21, 0.22, 0.28]}, "seebeck_mass_in_electron_masses": {"300 K": [null, null, 0.38, 0.15], "600 K": [0.19, 0.19, 0.18, 0.17], "900 K": [0.18, 0.18, 0.18, 0.18]}, "highest_power_factor_over_relaxation_time_1e10_W_per_m_K2_s": {"300 K": 0.77, "600 K": 0.39, "900 K": 0.95}, "doping_at_that_power_factor_per_cm3": {"300 K": 8e+20, "600 K": 1e+21, "900 K": 1e+21}, "seebeck_coefficient_at_that_power_factor_microvolt_per_K": {"300 K": 8, "600 K": 6, "900 K": 9}, "overlap_of_these_bands_eV": 2.03}, "structure": {"cell": {"a": 4.022}, "sites": [["Zr", "1a", 0, 0, 0], ["Pt", "3c", 0, 0.5, 0.5]], "relaxed_in": "r²SCAN", "starting_structure": "a measured one from the Crystallography Open Database"}, "ground_state": {"method": "r²SCAN", "program": "dft", "energy_above_hull_meV_per_atom": 14, "magnetic_order": "none"}, "notes_on_the_results": {"notes": ["The bands are r²SCAN's, corrected by a fit to HSE06's own levels at 43 k-points. Near the edges the fit misses a point that is left out of it by about 3 meV, on average.", "The bands have an overlap of 2.03 eV, against an overlap of 1.84 eV in r²SCAN with spin–orbit coupling. A narrow gap or an overlap can change much with the method, and these results with it.", "Within 0.3 eV of their top, the valence bands have maxima at Γ (one valley).", "BoltzTraP2 interpolated the bands from 704 k-points that symmetry leaves distinct, and misses further points in and around the overlap by about 1 meV.", "If the real crystal has a gap, even HSE06 may leave it too narrow or closed, since the structure was relaxed without one, which can move the bonds that set it.", "The undoped crystal's own electrons and holes change the coefficient by 10 μV/K or more up to 10²⁰ per cm³ at 300 K, up to 10²⁰ at 600 K and up to 10²⁰ at 900 K, and the second set's often at heavier doping and lower temperature too. Those values, of which some even have their sign reversed, hang on the overlap, and on giving electrons and holes the same relaxation time.", "The undoped values hang on the overlap, and the coefficient above all on the assumption that electrons and holes have the same relaxation time. At 300, 600 and 900 K the two sets disagree even in its sign, so the bands alone don't settle it.", "The highest power factor is sought among the dopings of 10¹⁷ to 10²¹ per cm³ that give the coefficient the carriers' own sign, and leave the Fermi level within 0.5 eV of the overlap. At 600 and 900 K it is still rising at one of those limits. At 300, 600 and 900 K its coefficient is under 100 μV/K in size, so the carriers' own conduction of heat would leave a poor thermoelectric.", "The remaining notes are on the crystal's structure and ground state.", "The crystal lies 14 meV per atom above another structure of this formula, one from the Materials Project in space group P6_3/mmc."]}, "run_times": {"this_property": ["r²SCAN+SOC single point with band energies, 5 runs (4 atoms, 864 k-points): from 9 s (bands at 10 k-points) to 15 s (bands at 27 k-points) on 4 vCPUs (AMD EPYC), summing to 62 s.", "r²SCAN+SOC single point with band energies, 6 runs (4 atoms, 864 k-points): from 8 s (bands at 108 k-points) to 12 s (bands at 126 k-points) on 16 vCPUs (AMD EPYC), summing to 61 s.", "Gaussian-process model of a hybrid's correction to the bands, 3 runs: 1 s each on 4 vCPUs (AMD EPYC), summing to 3 s.", "HSE06+SOC single point with band energies, 2 runs (4 atoms, 5×5×5 k-mesh, light settings): 20 s (bands at 15 k-points) and 31 s (bands at 18 k-points) on 16 vCPUs (AMD EPYC).", "BoltzTraP2, band interpolation and Boltzmann transport (4 atoms, 11 bands, 704 irreducible k-points): 54 s on 4 vCPUs (AMD EPYC).", "BoltzTraP2, band interpolation and search for valleys (4 atoms, 11 bands, 704 irreducible k-points): 45 s on 4 vCPUs (AMD EPYC).", "Together these used 41 vCPU-minutes."]}}